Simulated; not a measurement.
{"material": "TiRe on 3C-SiC(001)", "family": "contacts to silicon carbide", "design": {"semiconductor": "3C-SiC", "face": "(001)", "contact": "TiRe"}, "name": "TiRe on 3C-SiC(001)", "semiconductor": "3C-SiC", "semiconductor_face": "(001)", "contact": "TiRe", "contact_structure": "relaxed from COD 1523516", "contact_space_group": "Pm-3m", "spin": "none, so any magnetic order is left out", "terminating_element": null, "segregated_element": null, "method": "Periodic cells of alternating semiconductor and contact, each with two interfaces and its own orientation of the contact, which takes the strain. The learned potential PET-MAD chose each cell's endings and arrangement. Our DFT code then relaxed all but the semiconductor's middle in r²SCAN (PAW, 480 eV). A barrier joins r²SCAN's Fermi level to the bulk's HSE06 band edges through the electrostatic potential in that middle, with spin–orbit coupling in the valence edge. It and the interface energy are means of the cell's two interfaces. The interface energy is against the bulk semiconductor and the strained contact, whose strain energy is the learned potential's, at the chemical potentials given, which are in the middle of any range that is left free, and against the pure element for any added atoms. That with no reservoir has each cell at the potentials that favour it least, of those that the two crystals allow. A relaxation has settled once its forces are under 0.12 eV/Å and the next step promises under 0.03 eV, or once they are under 0.35 eV/Å and two steps have gained under 0.03 eV.", "check_against_measurements": {"summary": "This method failed its comparison with measurements on such contacts. Against 8 published barriers of cleanly laid or reacted contacts on bare 6H-SiC, it was 0.39 eV off (root mean square), and 0.18 eV too high on average. Seven more, on oxygen-covered 3C-SiC, were 0.71 eV too low. Over all 15, the difference between two contacts was 0.51 eV off, which is worse than the 0.41 eV of predicting none, and had the right sign in only 12 of 23 pairs that differ by 0.2 eV or more. Most compounds, and interface energies, are unchecked. The calculated gaps are 0.11 to 0.14 eV under the measured ones in Hara's thesis (Kyoto University). So these values are this method's, and aren't known to be a real contact's.", "properties": {}}, "notes": ["with one cell, the barrier is that of the arrangement found, and another search could give a different one", "every interface is clean and at 0 K; the search lets the outer 3 to 4 Å of each crystal mix, which for a reactive metal can take up most or all of the contact, as that may be only 11 Å thick", "the search is short and can miss the lowest arrangement, and the barriers have no image lowering or band bending", "the k-mesh is shifted to leave out the zone's centre, so states at a band's very edge aren't sampled; a negative barrier means that the Fermi level lies in the band, and its size is rough", "VASP supplied the band edges' small steps from the k-mesh to the true extrema, and the spin–orbit shift"], "caution": "Some of these results are doubtful; see the notes after them.", "electron_barrier_eV": -0.23, "hole_barrier_eV": 2.45, "hse06_band_gap_eV": 2.22, "interface_energy_J_per_m2": 0.87, "interface_energy_with_no_reservoir_J_per_m2": 1.54, "values_are": "means over the cells", "cells_without_a_result": 0, "barrier_standard_error_eV": 0.27, "barrier_standard_error_is": "from the 0.27 eV by which such a contact's cells usually scatter", "chemical_potentials_against_the_elements_eV": {"Si": -0.36, "C": -0.36, "Ti": -0.44, "Re": -0.44}, "cells": [{"contact_face": "(100)", "contact_strains_percent": [-0.8, -0.8], "area_angstrom2": 37.9, "formula": "C40Re16Si36Ti20", "electron_barrier_eV": -0.23, "hole_barrier_eV": 2.45, "interface_energy_J_per_m2": 0.87, "k_mesh": [4, 4, 1], "largest_force_eV_per_angstrom": 0.108, "relaxation_settled": true, "thickest_mixed_layer_angstrom": 0.0, "contact_atoms": 36, "contact_atoms_over_3.6_angstrom_from_the_semiconductors": 20, "structure_from_the_learned_potential": {"lattice_angstrom": [[6.157, 0.0, 0.0], [0.0, 6.157, 0.0], [-1.532, -1.554, 34.139]], "species": ["Ti", "Ti", "Ti", "Ti", "Re", "Re", "Re", "Re", "Ti", "Ti", "Ti", "Ti", "C", "C", "C", "C", "Si", "Si", "Si", "Si", "C", "C", "C", "C", "Si", "Si", "Si", "Si", "C", "C", "C", "C", "Si", "Si", "Si", "Si", "C", "C", "C", "C", "Si", "Si", "Si", "Si", "C", "C", "C", "C", "Si", "Si", "Si", "Si", "C", "C", "C", "C", "Si", "Si", "Si", "Si", "C", "C", "C", "C", "Si", "Si", "Si", "Si", "C", "C", "C", "C", "Si", "Si", "Si", "Si", "C", "C", "C", "C", "Si", "Si", "Si", "Si", "C", "C", "C", "C", "Ti", "Ti", "Ti", "Ti", "Re", "Re", "Re", "Re", "Ti", "Ti", "Ti", "Ti", "Re", "Re", "Re", "Re", "Ti", "Ti", "Ti", "Ti", "Re", "Re", "Re", "Re"], "cartesian_positions_angstrom": [[3.079, 1.545, -13.386], [0.001, 1.545, -13.386], [0.001, 4.624, -13.386], [3.08, 4.624, -13.386], [4.618, 6.162, -11.8], [4.618, 3.083, -11.8], [1.54, 6.162, -11.8], [1.54, 3.083, -11.8], [0.006, 1.544, -10.292], [3.085, 1.544, -10.292], [0.007, 4.623, -10.292], [3.085, 4.623, -10.292], [4.618, 3.081, -9.399], [1.54, 3.081, -9.398], [4.618, 0.002, -9.399], [1.54, 0.003, -9.398], [0.0, 3.082, -8.172], [3.079, 3.082, -8.172], [3.079, 6.16, -8.172], [0.0, 0.003, -8.172], [-0.0, 1.543, -7.088], [3.077, 1.543, -7.088], [3.078, 4.621, -7.088], [-0.001, 4.621, -7.088], [4.617, 4.62, -5.984], [4.617, 1.542, -5.984], [1.539, 1.542, -5.984], [1.538, 4.62, -5.984], [1.539, 0.002, -4.912], [1.539, 3.081, -4.912], [4.618, 0.002, -4.912], [4.618, 3.08, -4.912], [3.079, 3.079, -3.81], [3.079, 0.0, -3.81], [6.157, 3.079, -3.81], [6.157, 0.0, -3.81], [3.079, 4.618, -2.721], [3.079, 1.539, -2.721], [6.157, 4.618, -2.721], [6.157, 1.539, -2.721], [4.618, 1.539, -1.633], [4.618, 4.618, -1.633], [1.539, 1.539, -1.633], [1.539, 4.618, -1.633], [4.618, 3.079, -0.544], [4.618, 0.0, -0.544], [1.539, 3.079, -0.544], [1.539, 0.0, -0.544], [0.0, 0.0, 0.544], [0.0, 3.079, 0.544], [3.079, 0.0, 0.544], [3.079, 3.079, 0.544], [0.0, 1.539, 1.633], [0.0, 4.618, 1.633], [3.079, 1.539, 1.633], [3.079, 4.618, 1.633], [1.539, 4.618, 2.721], [1.539, 1.539, 2.721], [4.618, 4.618, 2.721], [4.618, 1.539, 2.721], [1.539, 0.0, 3.81], [1.539, 3.079, 3.81], [4.618, 0.0, 3.81], [4.618, 3.079, 3.81], [3.079, 3.076, 4.89], [3.079, -0.002, 4.89], [6.158, 3.077, 4.89], [6.158, -0.002, 4.89], [6.158, 4.616, 5.993], [3.08, 4.616, 5.992], [0.0, 1.537, 5.992], [3.079, 1.537, 5.992], [1.541, 4.614, 7.064], [4.619, 4.614, 7.064], [1.54, 1.535, 7.064], [4.619, 1.535, 7.064], [1.54, 3.074, 8.168], [1.54, 6.153, 8.168], [4.618, 3.074, 8.168], [4.618, 6.153, 8.168], [3.08, 6.15, 9.251], [3.08, 3.072, 9.251], [6.158, 6.15, 9.251], [6.158, 3.072, 9.251], [6.157, 4.614, 10.482], [3.078, 4.614, 10.482], [6.157, 1.535, 10.481], [3.078, 1.535, 10.481], [4.616, 3.074, 11.379], [4.616, 6.153, 11.379], [1.537, 3.075, 11.379], [1.537, -0.003, 11.379], [3.079, 4.612, 12.89], [6.158, 4.612, 12.89], [6.158, 1.533, 12.89], [3.079, 1.533, 12.89], [4.62, 3.072, 14.477], [1.542, 3.072, 14.477], [1.542, 6.151, 14.477], [4.62, 6.151, 14.477], [3.083, 1.53, 16.041], [3.083, 4.608, 16.041], [0.004, 1.53, 16.041], [0.004, 4.608, 16.041], [1.546, 6.148, 17.616], [1.546, 3.069, 17.616], [4.624, 6.147, 17.616], [4.624, 3.069, 17.616], [3.086, 1.528, 19.188], [3.086, 4.607, 19.188], [0.007, 1.528, 19.188], [0.007, 4.607, 19.188]]}, "structure_relaxed_in_r2scan": {"lattice_angstrom": [[6.157, 0.0, 0.0], [0.0, 6.157, 0.0], [-1.535, -1.548, 34.121]], "species": ["Ti", "Ti", "Ti", "Ti", "Re", "Re", "Re", "Re", "Ti", "Ti", "Ti", "Ti", "C", "C", "C", "C", "Si", "Si", "Si", "Si", "C", "C", "C", "C", "Si", "Si", "Si", "Si", "C", "C", "C", "C", "Si", "Si", "Si", "Si", "C", "C", "C", "C", "Si", "Si", "Si", "Si", "C", "C", "C", "C", "Si", "Si", "Si", "Si", "C", "C", "C", "C", "Si", "Si", "Si", "Si", "C", "C", "C", "C", "Si", "Si", "Si", "Si", "C", "C", "C", "C", "Si", "Si", "Si", "Si", "C", "C", "C", "C", "Si", "Si", "Si", "Si", "C", "C", "C", "C", "Ti", "Ti", "Ti", "Ti", "Re", "Re", "Re", "Re", "Ti", "Ti", "Ti", "Ti", "Re", "Re", "Re", "Re", "Ti", "Ti", "Ti", "Ti", "Re", "Re", "Re", "Re"], "cartesian_positions_angstrom": [[3.079, 1.54, -13.374], [0.0, 1.54, -13.374], [0.0, 4.618, -13.374], [3.079, 4.618, -13.374], [4.618, 6.158, -11.793], [4.618, 3.079, -11.793], [1.54, 6.158, -11.793], [1.54, 3.079, -11.793], [0.001, 1.539, -10.33], [3.079, 1.539, -10.33], [0.001, 4.618, -10.33], [3.079, 4.618, -10.33], [4.618, 3.078, -9.379], [1.54, 3.078, -9.379], [4.618, -0.0, -9.379], [1.54, -0.0, -9.379], [-0.0, 3.078, -8.181], [3.078, 3.078, -8.181], [3.078, 6.157, -8.181], [-0.0, -0.0, -8.181], [0.0, 1.539, -7.08], [3.078, 1.539, -7.08], [3.079, 4.617, -7.08], [0.0, 4.617, -7.08], [4.618, 4.618, -5.99], [4.618, 1.539, -5.99], [1.539, 1.539, -5.99], [1.539, 4.618, -5.99], [1.539, -0.0, -4.903], [1.539, 3.079, -4.903], [4.618, 0.0, -4.903], [4.618, 3.078, -4.903], [3.079, 3.079, -3.81], [3.079, 0.0, -3.81], [6.157, 3.079, -3.81], [6.157, 0.0, -3.81], [3.079, 4.618, -2.721], [3.079, 1.539, -2.721], [6.157, 4.618, -2.721], [6.157, 1.539, -2.721], [4.618, 1.539, -1.633], [4.618, 4.618, -1.633], [1.539, 1.539, -1.633], [1.539, 4.618, -1.633], [4.618, 3.079, -0.544], [4.618, 0.0, -0.544], [1.539, 3.079, -0.544], [1.539, 0.0, -0.544], [0.0, 0.0, 0.544], [0.0, 3.079, 0.544], [3.079, 0.0, 0.544], [3.079, 3.079, 0.544], [0.0, 1.539, 1.633], [0.0, 4.618, 1.633], [3.079, 1.539, 1.633], [3.079, 4.618, 1.633], [1.539, 4.618, 2.721], [1.539, 1.539, 2.721], [4.618, 4.618, 2.721], [4.618, 1.539, 2.721], [1.539, 0.0, 3.81], [1.539, 3.079, 3.81], [4.618, 0.0, 3.81], [4.618, 3.079, 3.81], [3.079, 3.078, 4.9], [3.079, -0.0, 4.9], [6.157, 3.078, 4.9], [6.157, -0.001, 4.9], [6.158, 4.617, 5.996], [3.079, 4.617, 5.994], [0.0, 1.538, 5.995], [3.079, 1.538, 5.995], [1.54, 4.616, 7.083], [4.618, 4.616, 7.083], [1.54, 1.538, 7.082], [4.618, 1.538, 7.083], [1.539, 3.077, 8.173], [1.539, 6.156, 8.173], [4.618, 3.077, 8.173], [4.618, 6.155, 8.173], [3.079, 6.155, 9.275], [3.079, 3.077, 9.275], [6.157, 6.155, 9.275], [6.157, 3.077, 9.275], [6.157, 4.616, 10.473], [3.079, 4.616, 10.473], [6.157, 1.537, 10.473], [3.079, 1.537, 10.473], [4.618, 3.076, 11.424], [4.618, 6.154, 11.424], [1.539, 3.076, 11.424], [1.539, -0.003, 11.424], [3.079, 4.614, 12.887], [6.158, 4.614, 12.887], [6.158, 1.536, 12.887], [3.079, 1.536, 12.887], [4.619, 3.075, 14.468], [1.54, 3.075, 14.468], [1.54, 6.153, 14.468], [4.619, 6.153, 14.468], [3.08, 1.534, 16.04], [3.08, 4.613, 16.04], [0.002, 1.534, 16.04], [0.002, 4.613, 16.04], [1.543, 6.151, 17.608], [1.543, 3.072, 17.608], [4.621, 6.151, 17.608], [4.621, 3.072, 17.608], [3.083, 1.532, 19.175], [3.083, 4.61, 19.175], [0.004, 1.532, 19.175], [0.004, 4.61, 19.175]]}}], "notes_on_the_results": {"notes": ["at electron barriers under 0.02 eV the Fermi level is inside r²SCAN's own conduction band, whose electrons may hold the barrier up", "the search could add or remove atoms at the chemical potentials given, as if from a reservoir, and the interface energy includes what that gained; had the two crystals been their only source, with pure elements left over, the same cells would give 1.54 J/m², or less if those elements reacted in turn"]}, "run_times": ["structure search with the learned potential PET-MAD, 2 runs (112 to 138 atoms): 607 to 667 s each on 16 vCPUs (AMD EPYC, Intel Xeon).", "r²SCAN relaxation in our DFT code (112 atoms): 62 s on 16 vCPUs (AMD EPYC).", "r²SCAN single point in our DFT code (112 atoms): 143 s on 16 vCPUs (AMD EPYC)."]}